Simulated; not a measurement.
{"formula": "Lu7Pd2Te2", "space_group": "Imm2", "property": "Bader charges", "method": {"name": "r²SCAN, with Bader's analysis of the density", "program": "our DFT code", "known_error": "In our tests on over 100 crystals, our DFT code's and VASP's mean charges of an element differed by 0.01 e in the median, and by about 0.3 e at most, in perchlorates, where our DFT code's match a calculation with all the electrons."}, "notes": ["Sites are numbered by element in the order of the structure's list, and are given only where an element's atoms differ by 0.05 e or more.", "A Bader charge is not an oxidation state: in a salt it's usually smaller, and in an alloy it also counts how the atoms share the space.", "Our own script averages the atoms' charges, and gives any maximum of the density on a bond between two like atoms of a non-metal or metalloid to those atoms.", "Electrons between the atoms, as in an electride, count as an atom's unless the density has a maximum there.", "The values leave out spin–orbit coupling."], "values": {"mean_charges_e": {"Lu": 1.24, "Pd": -2.71, "Te": -1.64}, "charges_of_unlike_sites_e": {"Lu1": 0.98, "Lu2": 1.36, "Lu3": 1.21, "Lu4": 1.29, "Te1": -1.6, "Te2": -1.68}, "mean_basin_volumes_Å3": {"Lu": 19.4, "Pd": 34.7, "Te": 37.2}}, "structure": {"cell": {"a": 3.888, "b": 15.203, "c": 9.466}, "sites": [["Lu", "2a", 0, 0, 0], ["Lu", "4d", 0, 0.1306, 0.4135], ["Lu", "4d", 0, 0.3162, 0.6239], ["Lu", "4d", 0, 0.3569, 0.2664], ["Pd", "4d", 0, 0.2369, 0.9303], ["Te", "2a", 0, 0, 0.6585], ["Te", "2b", 0, 0.5, 0.7635]], "relaxed_in": "r²SCAN", "starting_structure": "a measured one from the Crystallography Open Database"}, "ground_state": {"method": "r²SCAN", "program": "our DFT code", "energy_above_hull_meV_per_atom": 0, "magnetic_order": "none"}, "run_times": {"this_property": ["Our DFT code, r²SCAN single point with Bader charges (11 atoms, 320 k-points): 2.9 min on 4 vCPUs (AMD EPYC)."]}}